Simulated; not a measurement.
{"formula": "TiIn3", "space_group": "I4/mmm", "property": "relaxed structure and formation energy", "method": {"name": "r²SCAN", "program": "dft", "known_error": "On alloys and other crystals with few anions or none in our tests, it missed measured formation enthalpies by 0.05 eV per atom and volumes by 1.5% on average. Its competing phases and elements may have used any of our builds. Put on one zero, their energies agreed within 0.13 meV per atom in nine of ten, but about one magnetic run in fifty ended in another state."}, "notes": ["A learned potential took the relaxation's first steps, and DFT finished it. No distortion of lower symmetry was looked for, except any that an order of spins or orbitals brings, so the crystal may be unstable against one.", "The hull is built from a list of measured and predicted phases of these elements, in the same method. Most of those were relaxed by a learned potential and then loosely by DFT, which in a few left the potential's cell as it was.", "In our tests the cohesive energies of 22 transition metals missed by 0.4 eV per atom on average, and a compound carries its elements' errors in proportion.", "The states at the Fermi level are averaged over about 0.1 eV.", "A label such as In1 counts that element's sites, in the structure's order.", "The formation energy is relative to ω-Ti (lower in r²SCAN than its usual form) and tetragonal In."], "caution": "Some of these results are doubtful; see the notes after them.", "structure": {"cell": {"a": 4.186, "c": 9.595}, "sites": [["Ti", "2a", 0, 0, 0], ["In", "2b", 0, 0, 0.5], ["In", "4d", 0, 0.5, 0.25]], "relaxed_in": "r²SCAN", "before_relaxation": {"source": "a calculated one from the Open Quantum Materials Database", "space_group": "I4/mmm", "cell": {"a": 4.216, "c": 9.603}, "sites": [["Ti", "2a", 0, 0, 0], ["In", "2b", 0, 0, 0.5], ["In", "4d", 0, 0.5, 0.25]]}}, "values": {"formation_energy_eV_per_atom": -0.129, "energy_above_hull_meV_per_atom": 91, "cohesive_energy_eV_per_atom": 3.1, "band_gap_eV": 0.0, "states_at_fermi_level_per_eV_per_atom": 0.45, "unenhanced_sommerfeld_coefficient_mJ_per_K2_per_mol_of_atoms": 1.05, "density_g_per_cm3": 7.75, "volume_Å3_per_atom": 21.01, "magnetic_order": "none", "dimensions_of_bonding": 3, "is_polar": false, "nearest_neighbours_Å": {"In–In": 2.96, "Ti–In": 2.96}, "neighbours": {"Ti": "12 In (4 at 2.96 and 8 at 3.18 Å) [cuboctahedron]", "In1": "4 Ti at 2.96 Å and 8 In at 3.18 Å [cuboctahedron]", "In2": "8 In (4 at 2.96 and 4 at 3.18 Å) and 4 Ti at 3.18 Å [cuboctahedron]"}, "lowest_mixture_of_other_formulas": [{"formula": "Ti2In5", "space_group": "P4/mbm", "share_of_atoms": 0.875, "formation_energy_eV_per_atom": -0.251, "structure_is_from": "the Materials Project"}, {"formula": "In", "share_of_atoms": 0.125}], "energy_above_that_mixture_meV_per_atom": 91}, "notes_on_the_results": {"notes": ["Learned potentials relaxed some other structures of this formula and put them higher, and DFT didn't calculate them, so one may still be lower. Of those with another symmetry than this one, the nearest is in space group Pm-3m, and is estimated to lie about 55 meV per atom higher.", "The relaxed crystal is itself among the listed phases, one built by analogy with a form of ZrIn₃.", "No lower state came from starting with parallel or opposed spins."]}, "run_times": {"relaxation_and_ground_state": ["The learned potential PET-MAD, first guess at the structure, which DFT may not use (4 atoms): 11 s on 4 vCPUs (Intel Xeon).", "r²SCAN single point, 9 runs: from 3 s (4 atoms, 400 k-points, light settings) to 18 s (8 atoms, 216 k-points, spin-polarised, light settings) on 4 vCPUs, summing to 66 s.", "r²SCAN single point (8 atoms, 256 k-points, spin-polarised, light settings): 8 s on 16 vCPUs (AMD EPYC).", "r²SCAN relaxation, 2 runs (4 atoms): 5 s (512 k-points, 4 steps) and 16 s (3,087 k-points, 5 steps) on 4 vCPUs (Intel Xeon 6975P-C).", "r²SCAN single point with band energies (4 atoms, 512 k-points, bands at 284 k-points): 6 s on 16 vCPUs (Intel Xeon).", "Together these used 10 vCPU-minutes."]}}